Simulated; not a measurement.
{"formula": "Cr3NbS8", "space_group": "R-3m", "property": "plasma frequency and Fermi velocity", "method": {"name": "r²SCAN", "program": "The DFT code and BoltzTraP2 26.3.1", "known_error": "In our tests on 28 metals, its plasma frequencies missed the measured ones by 13% in the median and were mostly too high, most of all in the magnets Fe and FeSn, at 1.7 and 2.6 times the measured."}, "notes": ["BoltzTraP2 interpolated the bands from 264 irreducible k-points. The sums over the Fermi surface are at 300 K, without spin–orbit coupling. The plasma frequency is Drude's, unscreened. All electrons are taken to have one mean free path λ, which isn't calculated. Correlations that make electrons heavier are left out.", "These are the figures of the magnetic order that is given, and can change much with that order.", "The remaining notes are on the crystal's structure and ground state.", "Without a U, r²SCAN can turn an insulating sulfide or selenide with moments into a metal, as r²SCAN did GaV₄S₈ in our tests, though most such metals had no gap in HSE06 either.", "r²SCAN can give a metal moments that are too large, or that the real one lacks, and can choose the wrong order."], "values": {"plasma_frequency_eV": 1.45, "rms_fermi_velocity_1e5_m_per_s": 1.6, "resistivity_times_mean_free_path_1e-16_ohm_m2": 43.5, "lowest_plasma_frequency_eV": 1.41, "highest_plasma_frequency_eV": 1.47, "resistivity_times_mean_free_path_along_best_axis_1e-16_ohm_m2": 40.4, "resistivity_times_mean_free_path_along_worst_axis_1e-16_ohm_m2": 51.5, "spin_polarisation_of_current_percent": 59}, "structure": {"cell": {"a": 6.913, "c": 16.404}, "sites": [["Cr", "9d", 0.5, 0, 0.5], ["Nb", "3a", 0, 0, 0], ["S", "6c", 0, 0, 0.2451], ["S", "18h", 0.1671, 0.8329, 0.5802]], "relaxed_in": "r²SCAN", "starting_structure": "a calculated one from the Materials Project"}, "ground_state": {"method": "r²SCAN", "program": "dft", "energy_above_hull_meV_per_atom": 111, "magnetic_order": "ferromagnetic"}, "notes_on_the_results": {"notes": ["The plasma frequency is 1.47 eV in the ab plane and 1.41 along c, with a root mean square of 1.45.", "The resistivity times λ is 40.4 × 10⁻¹⁶ Ω m² in the ab plane and 51.5 along c, with a harmonic mean of 43.5.", "The mean plasma frequency is 1.29 eV for the majority spin and 0.66 eV for the minority spin, which add in squares. In these sums the two spins have 0.55 and 0.04 states per eV and atom, with root-mean-square velocities of 1.48 and 2.70 × 10⁵ m/s. With one relaxation time, the current's spin polarisation is 59%, in favour of the majority spin."]}, "run_times": {"this_property": ["r²SCAN single point with band energies, 5 runs (12 atoms, 484 k-points, spin-polarised): from 18 s (bands at 44 k-points) to 40 s (bands at 320 k-points) on 16 vCPUs, summing to 2.3 min.", "BoltzTraP2, band interpolation and Boltzmann transport, 3 runs (12 atoms, 11 bands): from 3 s (44 irreducible k-points) to 4 s (264 irreducible k-points) on 4 vCPUs (AMD EPYC), summing to 10 s.", "Together these used 38 vCPU-minutes."]}}